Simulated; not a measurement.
{"formula": "NH4F·NH3", "space_group": "Pca2_1", "property": "lattice thermal conductivity", "of": {"temperature_K": 600}, "method": {"name": "the phonons' Boltzmann equation with three-phonon, four-phonon and isotope scattering, and wave-like tunnelling between branches, on forces from r²SCAN+rVV10", "program": "The DFT code, phono3py 4.13 and FourPhonon 1.3, with our own scripts for the force constants", "known_error": "In our tests near 300 K, some in PBEsol, crystals that were too anharmonic for this method or had imaginary modes came out at 0.3 to 4 times the measured value."}, "notes": ["The crystal is taken as perfectly ordered, and any mixing of its elements on one kind of site, as in a solid solution, would usually lower the conductivity, and greatly if their masses differ widely.", "An element's sites are numbered in the order in which the structure lists them.", "Wavevectors q are in the reciprocal axes of the conventional cell.", "The remaining notes are on the crystal's structure and ground state.", "In a crystal of molecules, the gap in r²SCAN+rVV10 was typically 35 to 45% narrower than by G₀W₀ in our tests."], "caution": "Some of these results are doubtful; see the notes after them.", "values": {"conductivity_W_per_m_K": null}, "structure": {"cell": {"a": 8.044, "b": 5.58, "c": 7.344}, "sites": [["N", "4a", 0.1654, 0.0554, 0], ["N", "4a", 0.1627, 0.4677, 0.381], ["H", "4a", 0.0612, 0.1011, 0.076], ["H", "4a", 0.0596, 0.4112, 0.3126], ["H", "4a", 0.1259, 0.5723, 0.4874], ["H", "4a", 0.1318, 0.9568, 0.8858], ["H", "4a", 0.2269, 0.2143, 0.9565], ["H", "4a", 0.2317, 0.5733, 0.2966], ["H", "4a", 0.2477, 0.9552, 0.078], ["F", "4a", 0.1051, 0.8029, 0.6915]], "relaxed_in": "r²SCAN+rVV10", "starting_structure": "a calculated one from the Materials Project"}, "ground_state": {"method": "r²SCAN+rVV10", "program": "dft", "energy_above_hull_meV_per_atom": 0, "magnetic_order": "none"}, "notes_on_the_results": {"notes": ["The conductivity isn't settled, since in displacements as large as thermal motion's at 600 K the cubic forces are 33.7% of the harmonic ones, and we trust force constants of the lattice at rest only up to 30%. The fitted force constants give no imaginary phonon.", "Its phonons' widths are on average 61.4% of their frequencies, counting none as over 100%, where we trust this perturbation theory only up to 8%. Without four-phonon scattering, whose calculated rates are unsure once they are so high, the mean width would be 15.5%. Much of the heat would pass by tunnelling between modes, which this method overestimates in a crystal of weakly bound layers, chains or molecules. The solution itself came to 3.58 W/(m K), as a mean over directions. That and the figures below may be far off, and count as no values. In our tests, crystals that were too anharmonic mostly came out at 0.4 to 0.9 times their measured conductivities, but CuI at 4 times. The force constants were fitted to the forces in 70 randomly displaced supercells, with Born charges found by perturbation theory with r²SCAN.", "By direction, the solution came to 3.64 W/(m K) along a, 2.98 along b and 4.12 along c. The lowest isn't settled, since much of it is tunnelling between modes, which this method overestimates across weakly bound layers or chains. The middle principal value, 3.64, may be too high, since 97% of it is tunnelling between modes, which this method overestimates across weakly bound chains or molecules.", "The heat capacity is 2.85 MJ/(m³ K). In displacements as large as classical thermal motion's, the cubic forces are 34% of the harmonic ones. The strongest bonds set that figure, which says little of a loosely held atom. Over all the modes, most of which carry little heat, the phonons' widths are on average 61.4% of their frequencies, and would be 15.5% without four-phonon scattering. Four-phonon collisions make 48% of the scattering of those that carry the heat.", "Half of the heat is carried by phonons below 52 cm⁻¹, and nine tenths below 185, in a spectrum that reaches 3506 and whose widest gap runs from 1789 to 2632. Half is carried by free paths of over 0.76 nm, in modes that hold 0.75% of the heat capacity. Half is carried by phonons that are faster than 2.3 km/s, and half by those that live longer than 0.32 ps. These medians follow whichever modes still carry the heat, so more scattering can raise them.", "By frequency, in steps of 50 cm⁻¹ from zero, the shares of the heat are 48, 29, 9, 5, 3 and 2%, with 5% above 300. By branch, counted from the lowest at each wavevector, the first 6 carry 19, 18, 24, 4, 3 and 1%, and the other 114 together 31%.", "These are the 8 modes with the largest shares of the heat on this mesh of 125 wavevectors, each with its number of equivalent wavevectors, its frequency, speed and lifetime, and their joint share: branch 3 at q = (1/5, 0, 0), ×2, 45 cm⁻¹, 5.2 km/s, 1.1 ps, 9.3%; branch 3 at q = (0, 0, 1/5), ×2, 49 cm⁻¹, 4.9 km/s, 0.86 ps, 7.4%; branch 3 at q = (0, 1/5, 0), ×2, 56 cm⁻¹, 4.3 km/s, 0.33 ps, 3.1%; branch 2 at q = (0, 0, 1/5), ×2, 27 cm⁻¹, 2.8 km/s, 1.0 ps, 2.9%; branch 1 at q = (1/5, 1/5, 0), ×4, 29 cm⁻¹, 2.6 km/s, 0.52 ps, 2.7%; branch 2 at q = (1/5, 0, 1/5), ×4, 33 cm⁻¹, 2.5 km/s, 0.57 ps, 2.3%; branch 1 at q = (0, 0, 1/5), ×2, 23 cm⁻¹, 2.5 km/s, 1.1 ps, 2.3%; branch 2 at q = (1/5, 1/5, 0), ×4, 42 cm⁻¹, 2.6 km/s, 0.40 ps, 2.1%. The modes nearest Γ also stand for the longer waves that the mesh misses, so their shares, and those of the lowest frequencies, depend on the mesh. The four-phonon rates are sampled at random, so the lifetime and share of a mode that is scattered mostly that way can be far off.", "It would be 4% higher without four-phonon scattering, the same with one isotope of each element, and the same by relaxation times, which treat every collision as resisting the flow. Tunnelling between modes gives 97% of it, or 3.5 W/(m K), which is left out of the shares of the heat above. In grains of 100 nm, whose walls scatter every phonon, it is 3.58 W/(m K), or 100% as much. That includes 3.5 W/(m K) of tunnelling, which was calculated again with the walls' scattering added to the modes' widths. Of the heat in those grains, tunnelling aside, half is carried below 53 cm⁻¹ and nine tenths below 185, and the lowest three branches carry 60%. Tunnelling isn't calculated again for the mean values without four-phonon scattering and with one isotope of each element, but is held at 3.5 W/(m K).", "By the fitted force constants, the lowest optical mode at Γ is 66 cm⁻¹, with 60% of its kinetic energy on N (31% on N2 and 29% on N1), 26% on F and 14% on H; and the lowest mode of the waves that double the cell, at q = (0, 1/2, 0), is 44 cm⁻¹, with 45% of its kinetic energy on F, 44% on N (27% on N2 and 17% on N1) and 11% on H. A mode can be low because its atoms are heavy, so these shares needn't show which atom is held most loosely.", "At 600 K its phonons are strongly damped. Heat then also shifts their frequencies, which is left out, and can change the value by a third or more. The widths and the four-phonon share may be too high, and the conductivity too low, since the crystal has stiff bonds, with phonons up to 3506 cm⁻¹, and where such bonds swing, as in a molecular ion, this method can overstate four-phonon scattering. Hydrogen's zero-point motion is large, and its effect on the force constants is left out. In our test, r²SCAN gave LiH 1.5 times its measured conductivity, and NaH 3 times a pressed pellet's.", "A separate calculation of its harmonic spectrum, by frozen waves, found no imaginary mode at its own wavevectors."]}, "run_times": {"this_property": ["Drawing of randomly displaced supercells: 6 s on 4 vCPUs (AMD EPYC).", "r²SCAN+rVV10 single point, 74 runs: from 5 s (120 atoms, 4 k-points) to 43 s (200 atoms, 2×2×2 k-mesh) on 16 vCPUs, summing to 15 min.", "r²SCAN DFPT permittivity and Born charges with their ground state (40 atoms, 36 k-points, further k-points of its own for the field's response): 18 s on 16 vCPUs (Intel Xeon).", "phono3py and FourPhonon, phonon Boltzmann transport with three-phonon scattering and randomly sampled four-phonon processes, after a fit of force constants to given forces (40 atoms, 125 three-phonon q-points): 7.6 min on 16 vCPUs (AMD EPYC).", "Together these used 6.1 vCPU-hours."]}}